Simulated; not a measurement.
{"formula": "Fe3Co", "space_group": "Immm", "property": "magnetic ground state among collinear orders", "method": {"name": "r²SCAN", "program": "dft", "known_error": "On metals of V to Ni other than oxides and halides in our tests, it told rightly whether a magnet has a net moment or is an antiferromagnet in 82 of 96, made strong magnets' net moments 14% too large on average, and gave moments to 13 of 22 that have no magnetic order. Its competing phases and elements may have used one too. Put on one zero, their energies agreed within 0.13 meV per atom in nine of ten, but about one magnetic run in fifty ended in another state."}, "notes": ["The moments are spins alone, and a site's is that within a sphere whose radius is about 0.4 of its atom's shortest bond.", "A label such as Fe1 counts that element's sites, in the structure's order.", "Moments that are too large can reverse the polarisation's sign, as they do in iron.", "r²SCAN puts the magnetic metals Cr, Fe and Co too low in energy beside many of their compounds, so one that has been made can seem unstable, most of all where that element is among its competing phases.", "In our tests r²SCAN made most magnetic metals' net moments too large, a few by over half. A weak moment can be several times too large, and even a large one may not be real."], "caution": "Some of these results are doubtful; see the notes after them.", "values": {"magnetic_order": "ferromagnetic", "kind_of_order_is_decided_in_this_method": true, "net_moment_μB_per_formula_unit": 9.9, "magnetisation_T": 2.51, "site_moments_μB": {"Fe1": 2.93, "Fe2": 2.8, "Co": 1.93}, "spin_polarisation_at_fermi_level_percent": -24, "list_of_orders": [{"order": "parallel spins", "energy_meV_per_magnetic_atom": 0}, {"order": "spins opposed in half of the Co–Fe2 pairs at 2.44 Å, half of the Co–Fe1 pairs at 2.45 Å, half of the Fe2–Fe2 pairs at 2.45 Å and none of the Fe1–Fe2 pairs at 2.83 Å", "energy_meV_per_magnetic_atom": 371}, {"order": "spins opposed in none of the Co–Fe2 pairs at 2.44 Å, all of the Co–Fe1 pairs at 2.45 Å, none of the Fe2–Fe2 pairs at 2.45 Å and all of the Fe1–Fe2 pairs at 2.83 Å", "energy_meV_per_magnetic_atom": 399}, {"order": "spins opposed in all of the Co–Fe2 pairs at 2.44 Å, none of the Co–Fe1 pairs at 2.45 Å, all of the Fe2–Fe2 pairs at 2.45 Å and all of the Fe1–Fe2 pairs at 2.83 Å (1.4 μB on Co)", "energy_meV_per_magnetic_atom": 438}]}, "measured": ["Measured on Fe3Co (phase not stated): saturation magnetisation 2.504 T (298 K).", "Measured on Fe3Co (phase not stated): saturation moment per atom 2.5 μB (approximate peak value of Fe-Co alloys near this composition).", "Measured on Fe0.75Co0.25 (alloy, Im-3m): saturation moment per atom 2.45 μB (magnetization)."], "structure": {"cell": {"a": 2.829, "b": 4.013, "c": 8.107}, "sites": [["Fe", "2a", 0, 0, 0], ["Fe", "4j", 0.5, 0, 0.2543], ["Co", "2c", 0.5, 0.5, 0]], "relaxed_in": "r²SCAN", "starting_structure": "a calculated one from the Alexandria database"}, "ground_state": {"method": "r²SCAN", "program": "dft", "energy_above_hull_meV_per_atom": 2}, "notes_on_the_results": {"notes": ["By their coarse meshes of k-points, the list's energies can be several meV off.", "The polarisation is averaged over about 0.1 eV, and is negative since it favours the minority spin.", "This is the lowest state found from 15 collinear starts. The list's distances and energies, per Fe or Co atom, are from rougher runs with fewer k-points, on the structure relaxed from parallel spins. With the two compared states relaxed and with the full k-points, the best other state of this shape (spins opposed in half of the Co–Fe2 pairs at 2.44 Å, half of Co–Fe1 at 2.45 Å, half of Fe2–Fe2 at 2.45 Å and half of Fe1–Fe2 at 2.83 Å) lies 386 meV per Fe or Co atom higher. One opposed order ends in a cell of another shape, which differs from this one by a strain of up to 23%, and lies 351 meV per Fe or Co atom above this state. That isn't a coupling of the spins. An order that turns over less often, as with two layers up and two down, lies closer to parallel spins, at +338 meV per Fe or Co atom with the full k-points, but isn't counted as the best other state. The list leaves out further states, from +403 up."]}}